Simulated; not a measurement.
{"formula": "SrZn(SeO4)2", "space_group": "R-3", "property": "relaxed structure and formation energy", "method": {"name": "r²SCAN", "program": "dft", "known_error": "On oxides and halides in our tests, it missed measured formation enthalpies by 0.07 eV per atom and volumes by 1% on average. Its competing phases and elements may have used one too. Put on one zero, their energies agreed within 0.13 meV per atom in nine of ten, but about one magnetic run in fifty ended in another state."}, "notes": ["A learned potential took the relaxation's first steps, and DFT finished it. No distortion of lower symmetry was looked for, except any that an order of spins or orbitals brings, so the crystal may be unstable against one.", "The hull is built from a list of measured and predicted phases of these elements, in the same method. Most of those were relaxed by a learned potential and then loosely by DFT, which in a few left the potential's cell as it was.", "A label such as O1 counts that element's sites, in the structure's order.", "Our list of phases has no other structure of this formula, so none was compared.", "The gap in r²SCAN is typically 20 to 30% too narrow, by our tests."], "values": {"formation_energy_eV_per_atom": -1.395, "energy_above_hull_meV_per_atom": 51, "cohesive_energy_eV_per_atom": 3.98, "band_gap_eV": 3.97, "gap_is_direct": false, "least_direct_gap_eV": 4.22, "density_g_per_cm3": 4.74, "volume_Å3_per_atom": 12.81, "magnetic_order": "none", "dimensions_of_bonding": 3, "is_polar": false, "nearest_neighbours_Å": {"Se–O": 1.65, "Zn–O": 2.1, "Sr–O": 2.87}, "neighbours": {"Sr": "12 O (6 at 2.87 and 6 at 2.91 Å) [SrO₁₂ cuboctahedron]", "Zn": "6 O at 2.10 Å [ZnO₆ octahedron]", "Se": "4 O at 1.65 Å [SeO₄ tetrahedron, angles 106 to 113°]", "O1": "1 Se at 1.65 Å and 3 Sr at 2.87 Å", "O2": "1 Se at 1.65 Å, 1 Zn at 2.10 Å (Se–O–Zn 125°) and 1 Sr at 2.91 Å"}, "lowest_mixture_of_other_formulas": [{"formula": "SrSeO4", "space_group": "P2_1/c", "share_of_atoms": 0.5, "formation_energy_eV_per_atom": -1.856, "structure_is_from": "the Materials Project"}, {"formula": "ZnSeO4", "space_group": "Pnma", "share_of_atoms": 0.5, "formation_energy_eV_per_atom": -1.035, "structure_is_from": "the Materials Project"}], "energy_above_that_mixture_meV_per_atom": 51}, "structure": {"cell": {"a": 4.951, "c": 21.732}, "sites": [["Sr", "3a", 0, 0, 0], ["Zn", "3b", 0, 0, 0.5], ["Se", "6c", 0, 0, 0.2451], ["O", "6c", 0, 0, 0.321], ["O", "18f", 0.0002, 0.3202, 0.2242]], "relaxed_in": "r²SCAN", "before_relaxation": {"source": "a calculated one from the Alexandria database", "space_group": "R-3", "cell": {"a": 5.027, "c": 22.347}, "sites": [["Sr", "3a", 0, 0, 0], ["Zn", "3b", 0, 0, 0.5], ["Se", "6c", 0, 0, 0.2447], ["O", "6c", 0, 0, 0.3198], ["O", "18f", 0.0013, 0.3219, 0.2241]]}}, "notes_on_the_results": {"notes": ["Through its 12 O, Sr shares edges with 6 Sr and 6 Se, and corners with 6 Zn. Through its 6 O, Zn shares corners with 6 Sr and 6 Se. Through its 4 O, Se shares edges with 3 Sr, and corners with 3 Zn.", "The formation energy is relative to fcc Sr (ferromagnetic in r²SCAN, unlike the real metal; the moments lower that metal by about 8 meV per Sr atom), hcp Zn, trigonal Se and O₂ molecules.", "No moments survive from a start with parallel spins.", "The band gap is indirect, from the zone-boundary point k = (0.5, 0, 0.5) to Γ. The least direct gap lies at a point near k = (0.02, 0, 0.17). Here k is in the reciprocal axes of the conventional cell."]}, "run_times": {"relaxation_and_ground_state": ["The learned potential PET-MAD, first guess at the structure, which DFT may not use (12 atoms): 14 s on 4 vCPUs (AMD EPYC).", "r²SCAN single point, 2 runs (12 atoms): 11 s (256 k-points) and 14 s (81 k-points, spin-polarised) on 4 vCPUs (AMD EPYC).", "r²SCAN relaxation (12 atoms, 81 k-points, 6 steps): 12 s on 4 vCPUs (AMD EPYC).", "r²SCAN single point with band energies, 3 runs (12 atoms, 81 k-points): from 9 s (bands at 26 k-points) to 12 s (bands at 68 k-points) on 4 vCPUs (AMD EPYC), summing to 32 s.", "Together these used 5.5 vCPU-minutes."]}}